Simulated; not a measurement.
{"formula": "SrHgAs2O7", "space_group": "P-1", "property": "Bader charges", "method": {"name": "r²SCAN, with Bader's analysis of the density", "program": "our DFT code", "known_error": "In our tests on over 100 crystals, our DFT code's and VASP's mean charges of an element differed by 0.01 e in the median, and by about 0.3 e at most, in perchlorates, where our DFT code's match a calculation with all the electrons."}, "notes": ["Sites are numbered by element in the order of the structure's list, and are given only where an element's atoms differ by 0.05 e or more.", "A Bader charge is not an oxidation state: in a salt it's usually smaller, and in an alloy it also counts how the atoms share the space.", "Our own script averages the atoms' charges, and gives any maximum of the density on a bond between two like atoms of a non-metal or metalloid to those atoms.", "The values leave out spin–orbit coupling.", "The remaining notes are on the crystal's structure and ground state.", "The gap in r²SCAN is typically 20 to 30% too narrow, by our tests."], "values": {"mean_charges_e": {"Sr": 1.71, "Hg": 1.19, "As": 2.81, "O": -1.22}, "charges_of_unlike_sites_e": {"O1": -1.19, "O2": -1.23, "O3": -1.22, "O4": -1.28, "O5": -1.24, "O6": -1.18, "O7": -1.19}, "mean_basin_volumes_Å3": {"Sr": 17.1, "Hg": 18.0, "As": 7.7, "O": 14.9}}, "structure": {"cell": {"a": 5.822, "b": 7.292, "c": 7.545, "alpha": 101.49, "beta": 89.76, "gamma": 98.96}, "sites": [["Sr", "2i", 0.1826, 0.2719, 0.4383], ["Hg", "2i", 0.189, 0.1736, 0.9066], ["As", "2i", 0.2912, 0.6678, 0.8792], ["As", "2i", 0.3152, 0.7755, 0.3174], ["O", "2i", 0.0859, 0.8065, 0.8655], ["O", "2i", 0.1089, 0.9141, 0.3235], ["O", "2i", 0.2192, 0.4488, 0.7621], ["O", "2i", 0.2583, 0.6308, 0.4622], ["O", "2i", 0.2896, 0.6237, 0.1011], ["O", "2i", 0.4107, 0.1085, 0.6588], ["O", "2i", 0.4399, 0.2239, 0.153]], "relaxed_in": "r²SCAN", "starting_structure": "a calculated one from the Materials Project"}, "ground_state": {"method": "r²SCAN", "program": "our DFT code", "energy_above_hull_meV_per_atom": 0, "magnetic_order": "none"}, "run_times": {"this_property": ["Our DFT code, r²SCAN single point with Bader charges (22 atoms, 140 k-points): 22 s on 16 vCPUs (AMD EPYC)."]}}